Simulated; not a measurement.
{"formula": "Cu2CdGeTe2Se2", "space_group": "C2", "property": "Raman spectrum", "method": {"name": "harmonic modes at Γ, from force constants by displacements in r²SCAN+rVV10, and Born charges and Raman tensors by perturbation theory in r²SCAN, with Placzek's formula for a powder's areas at 532 nm and 300 K, off resonance", "program": "The DFT code, with our own scripts for the modes, their symmetries and their areas", "known_error": "In our tests on 40 insulators, half of 110 measured Raman lines were met within 1.4%, and nine in ten within 7%."}, "notes": ["Strongest means of largest area. Widths aren't calculated, and a narrow line may stand taller.", "Only a few kinds of bond are examined in naming a mode's motion, so it may also stretch others.", "Copper's filled 3d levels lie too high in r²SCAN, which often makes the gap far too narrow, so the electrons' response may be several times too large.", "Stability away from Γ wasn't calculated.", "The values leave out spin–orbit coupling.", "The remaining notes are on the crystal's structure and ground state.", "The ground state's two gaps alone don't show whether spin–orbit coupling has inverted the bands.", "r²SCAN+rVV10 puts Cu's and Ag's filled d levels too high, so such a compound's gap is typically 0.6 to 1.1 eV too narrow, and can close."], "caution": "Some of these results are doubtful; see the notes after them.", "structure": {"cell": {"a": 12.835, "b": 5.953, "c": 5.943, "beta": 116.65}, "sites": [["Cu", "4c", 0.2498, 0, 0.2764], ["Cd", "2a", 0, 0.4912, 0], ["Ge", "2b", 0, 0.0285, 0.5], ["Te", "4c", 0.1401, 0.7749, 0.8708], ["Se", "4c", 0.1336, 0.2421, 0.3976]], "relaxed_in": "r²SCAN+rVV10", "starting_structure": "a calculated one from the Open Quantum Materials Database"}, "values": {"lines_allowed_by_symmetry": 21, "strongest_line_cm-1": null, "strongest_line_percent_of_area": null, "strongest_line_efficiency_1e-9_per_cm_per_sr": null, "total_efficiency_1e-9_per_cm_per_sr": null, "lines": [{"frequency_cm-1": 44, "symmetry": "A", "area_percent_of_strongest": null, "kinetic_energy_and_motion": "Cd 32%, Te 28%, Cu 24%"}, {"frequency_cm-1": 44, "symmetry": "B", "area_percent_of_strongest": null, "kinetic_energy_and_motion": "Cd 32%, Te 28%, Cu 24%"}, {"frequency_cm-1": 65, "symmetry": "A", "area_percent_of_strongest": null, "kinetic_energy_and_motion": "Cu 69%, Te 16%, Se 15%"}, {"frequency_cm-1": 68, "symmetry": "B", "area_percent_of_strongest": null, "kinetic_energy_and_motion": "Cd 52%, Te 20%, Ge 15%"}, {"frequency_cm-1": 81, "symmetry": "B", "area_percent_of_strongest": null, "kinetic_energy_and_motion": "Cu 27%, Se 24%, Te 24%"}, {"frequency_cm-1": 82, "symmetry": "A", "area_percent_of_strongest": null, "kinetic_energy_and_motion": "Te 33%, Cu 28%, Ge 18%"}, {"frequency_cm-1": 137, "symmetry": "B", "area_percent_of_strongest": null, "kinetic_energy_and_motion": "Cu 65%, Cd 18%"}, {"frequency_cm-1": 137, "symmetry": "A", "area_percent_of_strongest": null, "kinetic_energy_and_motion": "Te 39%, Cd 38%, Cu 20%"}, {"frequency_cm-1": 143, "symmetry": "B", "area_percent_of_strongest": null, "kinetic_energy_and_motion": "Cu 46%, Cd 25%, Te 22%"}, {"frequency_cm-1": 151, "symmetry": "A", "area_percent_of_strongest": null, "kinetic_energy_and_motion": "Cu 40%, Te 35%, Se 21%"}, {"frequency_cm-1": 154, "symmetry": "B", "area_percent_of_strongest": null, "kinetic_energy_and_motion": "Te 56%, Se 33%"}, {"frequency_cm-1": 162, "symmetry": "A", "area_percent_of_strongest": null, "kinetic_energy_and_motion": "Te 51%, Se 39%"}, {"frequency_cm-1": 165, "symmetry": "B", "area_percent_of_strongest": null, "kinetic_energy_and_motion": "Cu 35%, Te 32%, Cd 17%"}, {"frequency_cm-1": 169, "symmetry": "A", "area_percent_of_strongest": null, "kinetic_energy_and_motion": "Te 53%, Cu 45%"}, {"frequency_cm-1": 180, "symmetry": "A", "area_percent_of_strongest": null, "kinetic_energy_and_motion": "Se 73%, Cu 17%"}, {"frequency_cm-1": 185, "symmetry": "B", "area_percent_of_strongest": null, "kinetic_energy_and_motion": "Se 49%, Cu 42%; stretches Cu–Se"}, {"frequency_cm-1": 188, "symmetry": "B", "area_percent_of_strongest": null, "kinetic_energy_and_motion": "Se 63%, Cd 18%"}, {"frequency_cm-1": 200, "symmetry": "A", "area_percent_of_strongest": null, "kinetic_energy_and_motion": "Se 62%, Cu 37%; stretches Cu–Se"}, {"frequency_cm-1": 224, "symmetry": "B", "area_percent_of_strongest": null, "kinetic_energy_and_motion": "Ge 69%, Te 23%"}, {"frequency_cm-1": 231, "symmetry": "A", "area_percent_of_strongest": null, "kinetic_energy_and_motion": "Ge 58%, Se 34%; stretches Ge–Se"}, {"frequency_cm-1": 251, "symmetry": "B", "area_percent_of_strongest": null, "kinetic_energy_and_motion": "Ge 61%, Se 35%; stretches Ge–Se"}], "optical_modes_by_where_symmetry_allows_them": {"Raman and infrared": "10A + 11B"}, "mean_electronic_permittivity": null}, "ground_state": {"method": "r²SCAN+rVV10", "program": "dft", "energy_above_hull_meV_per_atom": 21, "magnetic_order": "none"}, "notes_on_the_results": {"notes": ["In r²SCAN+rVV10 the crystal has almost no gap, so any laser would be in resonance.", "In r²SCAN+rVV10 the least direct gap is only 0.18 eV, under our limit of 0.3 eV, below which the response to a field may not be converged.", "In r²SCAN+rVV10 the least direct gap is only 0.18 eV, under our limit of 0.7 eV, below which a response of third order depends strongly on the gap, and may not be converged. So the lines' areas, the permittivity and any longitudinal frequency are unsettled, and nothing that rests on them counts as a value.", "Its lines under 50 cm⁻¹ aren't counted among the strongest, in the shares or in the efficiencies. They lie close to the laser's own line, and their areas go nearly as the inverse square of an unsure frequency. As calculated, and in percent of the strongest line above 50 cm⁻¹, those areas are 7 at 44 and 4 at 44 cm⁻¹.", "By the unsettled areas, the line of largest area above 50 cm⁻¹, at 162 cm⁻¹ and of symmetry A, has an efficiency of 208154 × 10⁻⁹ per cm and steradian, and 53% of the area of all the transverse lines above 50 cm⁻¹. Together, they have 395453 × 10⁻⁹ per cm and steradian.", "In the vibration at 162 cm⁻¹, with the largest move of an atom taken as 0.1 Å, the first-order changes of length include +0.01 to +0.03 Å for Cu–Se (2.40 to 2.41 Å long), −0.07 Å for Ge–Se (2.42 Å long), +0.04 to +0.07 Å for Cu–Te (2.56 Å long), −0.12 Å for Ge–Te (2.61 Å long) and +0.06 Å for Cd–Se (2.66 Å long).", "With a least direct gap of only 0.18 eV in r²SCAN+rVV10, the Raman strengths are rough, and in our test a gap of 1.2 eV gave ZnO the wrong strongest line. They grow fast as a gap narrows, so any error in the gap shows in them, and a laser of 2.33 eV that is near the real gap, or above it, gives other strengths, by resonance.", "Polar modes are given at their transverse frequencies, with only the Raman area that is scattered within about 15 cm⁻¹ of those. Their longitudinal and oblique waves scatter at other frequencies, up to 257 cm⁻¹, and are left out of the lines, the total and the shares."]}, "run_times": {"this_property": ["r²SCAN+rVV10 finite-difference Γ-point phonons with their ground state (8 atoms, 200 k-points): 3.0 min on 16 vCPUs (AMD EPYC).", "r²SCAN+rVV10 finite-difference Γ-point phonons with their ground state (8 atoms, 768 k-points): 11 min on 16 vCPUs (AMD EPYC).", "r²SCAN DFPT permittivity and Born charges with their ground state (8 atoms, 200 k-points, 9×9×9 k-mesh for the density and further k-points of its own for the field's response): 2.4 min on 16 vCPUs (AMD EPYC).", "r²SCAN DFPT Raman tensors and χ⁽²⁾ with their ground state (8 atoms, 4×4×4 k-mesh, 8×8×8 k-mesh for the density and further k-points of its own for the field's response): 44 min on 16 vCPUs (AMD EPYC).", "Together these used 16 vCPU-hours."]}}